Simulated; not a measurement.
{"formula": "C4H10TeS2Br4", "space_group": "P1", "property": "refractive index and optical absorption", "method": {"name": "r²SCAN+rVV10 by independent particles, moved to HSE06's gap, without excitons, local fields, phonons or spin–orbit coupling", "program": "dft", "known_error": "In our tests on three crystals of molecules or rare-gas atoms the refractive index was 6 to 9% too high, partly because their relaxed cells are denser than the measured ones."}, "notes": ["If p, d or f levels of Te form a band edge, spin–orbit coupling mixes them, which can brighten a weak or forbidden transition, though not one that parity forbids.", "The onsets rest on HSE06's gap, which is too narrow in such crystals, and leave out excitons, which lower a real edge and so take back much of that error, or reverse it. In our two tests, that gap lay 0.3 and 0.4 eV above the measured edge of absorption.", "Coordinates of k are in the reciprocal axes of the conventional cell.", "The remaining notes are on the crystal's structure and ground state.", "In a crystal of molecules, the gap in r²SCAN+rVV10 was typically 35 to 45% narrower than by G₀W₀ in our tests.", "With spin–orbit coupling a gap in r²SCAN+rVV10 is usually too narrow, so it needn't be nearer the real one than the gap without."], "caution": "Some of these results are doubtful; see the notes after them.", "structure": {"cell": {"a": 7.064, "b": 7.54, "c": 7.618, "alpha": 110.96, "beta": 112.87, "gamma": 98.33}, "sites": [["C", "1a", 0, 0, 0], ["C", "1a", 0.1259, 0.9148, 0.8885], ["C", "1a", 0.4201, 0.2791, 0.0008], ["C", "1a", 0.593, 0.7304, 0.6525], ["H", "1a", 0.0339, 0.7623, 0.7596], ["H", "1a", 0.084, 0.1579, 0.1169], ["H", "1a", 0.2734, 0.9076, 1.0039], ["H", "1a", 0.3526, 0.3643, 0.0954], ["H", "1a", 0.4318, 0.7168, 0.5395], ["H", "1a", 0.4874, 0.3692, 0.9412], ["H", "1a", 0.5473, 0.2351, 0.0949], ["H", "1a", 0.5784, 0.6564, 0.7485], ["H", "1a", 0.6769, 0.6647, 0.5661], ["H", "1a", 0.9746, 0.9163, 0.0849], ["Te", "1a", 0.8439, 0.1786, 0.6132], ["S", "1a", 0.2144, 0.0555, 0.7687], ["S", "1a", 0.733, 0.9941, 0.8302], ["Br", "1a", 0.45, 0.2064, 0.485], ["Br", "1a", 0.7028, 0.8249, 0.2659], ["Br", "1a", 0.9909, 0.4003, 0.4543], ["Br", "1a", 0.9936, 0.4983, 0.997]], "relaxed_in": "r²SCAN+rVV10", "starting_structure": "a measured one from the Crystallography Open Database"}, "values": {"refractive_index_at_long_wavelengths": 2.17, "electronic_permittivity": 4.72, "refractive_index_at_589_nm": 2.38, "refractive_index_at_589_nm_by_polarisation": {"at 54° from b": 2.33, "at 23° from a": 2.37, "at 39° from b": 2.46}, "birefringence_at_long_wavelengths": 0.053, "birefringence_at_589_nm": 0.129, "abbe_number": 5.5, "onset_of_direct_absorption_at_1_per_μm_eV": 2.99, "onset_above_band_gap_eV": 0.06, "onset_of_direct_absorption_at_10_per_μm_eV": 3.03, "direct_absorption_at_589_nm_per_μm": 0, "efficiency_of_an_ideal_solar_cell_0.5_μm_thick_by_direct_absorption_percent": 4.6}, "ground_state": {"method": "r²SCAN+rVV10", "program": "dft", "energy_above_hull_meV_per_atom": 15, "magnetic_order": "none"}, "notes_on_the_results": {"notes": ["Every transition is moved up by 0.47 eV, which makes the least direct gap 2.99 eV, as in HSE06. The band gap in HSE06 is 2.93 eV, and without phonons nothing is absorbed between the two.", "The transition across r²SCAN+rVV10's least direct gap, at a point near k = (−0.06, 0.17, 0.38), is weak: its Kane energy 2|p|²/m is 0.79 eV, as a mean over polarisations. The first transition at that point whose mean Kane energy is 1 eV or more lies 0.28 eV higher. But absorption is strong just above that gap, so the transition across the least direct gap doesn't describe the edge.", "The polarisations' onsets lie close together: their spread, from where one reaches 1 per μm to where all do, is 0.05 eV.", "Up to 10 eV, the mean ε₂, smoothed by 0.1 eV, has peaks of 9.4 at 3.3 eV, 6.5 at 4.7 eV, 1.7 at 5.9 eV and 2.5 at 7.4 eV.", "Sunlight (AM1.5G) offers 2.3 mA/cm² above the band gap of 2.93 eV, of which a film 500 nm thick on a mirror, with no reflection at its front, absorbs 1.9 by direct transitions. With only the radiative loss of a perfect absorber with that gap, a film's efficiency would be 4.6%.", "Spin–orbit coupling, which is left out, narrows the least direct gap by 0.25 eV, and may move the onsets by as much. The Abbe number would be lower, with the edge so near to blue light."]}, "run_times": {"this_property": ["HSE06 single point with band energies (21 atoms, 36 k-points, bands at 8 k-points): 33 s on 16 vCPUs (AMD EPYC).", "r²SCAN+rVV10 single point with independent-particle optics (21 atoms, 4×4×4 k-mesh, 110 bands, k·p interpolation between the k-points): 35 s on 16 vCPUs (AMD EPYC).", "r²SCAN+rVV10 single point with independent-particle optics (21 atoms, 4×4×4 k-mesh, 1 k-point for the optics, 35 empty bands): 28 s on 16 vCPUs (AMD EPYC).", "Together these used 26 vCPU-minutes."]}}